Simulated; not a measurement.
{"formula": "CsPbCuS2", "space_group": "P2/c", "property": "relaxed structure and formation energy", "method": {"name": "r²SCAN+rVV10", "program": "dft"}, "notes": ["A learned potential took the relaxation's first steps, and DFT finished it. No distortion of lower symmetry was looked for, except any that an order of spins or orbitals brings, so the crystal may be unstable against one.", "The values with spin–orbit coupling rest on a further run, with no atom moved. All the others leave it out. In our tests on four compounds of Pb, formation energies lay 0.12 eV per atom below measured enthalpies on average without the coupling, and 0.03 below with it.", "The hull is built from a list of measured and predicted phases of these elements, in the same method. Most of those were relaxed by a learned potential and then loosely by DFT, which in a few left the potential's cell as it was.", "In our tests the cohesive energies of 22 transition metals missed by 0.4 eV per atom on average, and a compound carries its elements' errors in proportion.", "Without spin–orbit coupling, which lowers free atoms of Tl, Pb, Bi and Po, the cohesive energy is too high.", "The formation energy is relative to bcc Cs, fcc Pb, fcc Cu and orthorhombic S₈.", "Our list of phases has no other structure of this formula, so none was compared.", "r²SCAN+rVV10 puts Cu's and Ag's filled d levels too high, so such a compound's gap is typically 0.6 to 1.1 eV too narrow, and can close.", "With spin–orbit coupling a gap in r²SCAN+rVV10 is usually too narrow, so it needn't be nearer the real one than the gap without."], "structure": {"cell": {"a": 8.075, "b": 5.059, "c": 8.001, "beta": 110.31}, "sites": [["Cs", "2e", 0, 0.2591, 0.25], ["Pb", "2f", 0.5, 0.9111, 0.25], ["Cu", "2b", 0.5, 0.5, 0], ["S", "4g", 0.2862, 0.249, 0.9989]], "relaxed_in": "r²SCAN+rVV10", "before_relaxation": {"source": "a calculated one from the Alexandria database", "space_group": "P2/c", "cell": {"a": 8.121, "b": 5.199, "c": 8.184, "beta": 109.15}, "sites": [["Cs", "2e", 0, 0.2657, 0.25], ["Pb", "2f", 0.5, 0.9237, 0.25], ["Cu", "2b", 0.5, 0.5, 0], ["S", "4g", 0.2882, 0.2466, 0.9949]]}}, "values": {"formation_energy_eV_per_atom": -0.745, "energy_above_hull_meV_per_atom": 59, "cohesive_energy_eV_per_atom": 3.58, "band_gap_eV": 1.11, "gap_is_direct": false, "least_direct_gap_eV": 1.19, "density_g_per_cm3": 5.07, "volume_Å3_per_atom": 30.65, "magnetic_order": "none", "formation_energy_with_spin_orbit_eV_per_atom": -0.707, "band_gap_with_spin_orbit_eV": 0.88, "least_direct_gap_with_spin_orbit_eV": 0.96, "dimensions_of_bonding": 3, "is_polar": false, "nearest_neighbours_Å": {"Cu–S": 2.14, "Pb–S": 2.74, "Cs–S": 3.51}, "neighbours": {"Cs": "6 S (2 at 3.51, 2 at 3.55 and 2 at 3.57 Å) [CsS₆ octahedron, angles 83 to 97°]", "Pb": "4 S (2 at 2.74 and 2 at 3.16 Å) and 2 Cu at 2.89 Å [PbS₄, with angles of 92, 103, 106 and 150°]", "Cu": "2 S at 2.14 Å (180° apart) and 2 Pb at 2.89 Å", "S": "1 Cu at 2.14 Å, 2 Pb at 2.74 and 3.16 Å and 3 Cs (1 at 3.51, 1 at 3.55 and 1 at 3.57 Å)"}, "lowest_mixture_of_other_formulas": [{"formula": "CsCuS", "space_group": "Cmcm", "share_of_atoms": 0.6, "formation_energy_eV_per_atom": -0.892, "structure_is_from": "Alexandria"}, {"formula": "PbS", "space_group": "Fm-3m", "share_of_atoms": 0.4, "formation_energy_eV_per_atom": -0.671, "structure_is_from": "the Materials Project"}], "energy_above_that_mixture_meV_per_atom": 59}, "notes_on_the_results": {"notes": ["Through its 4 S, Pb shares edges with 2 Pb. That count leaves out Cs and Cu.", "No moments survive from a start with parallel spins.", "The band gap is indirect, from the zone-boundary point k = (0.5, 0.5, 0) to the zone-boundary point k = (0.5, 0, 0). The least direct gap lies at the zone-boundary point k = (0.5, 0, 0). Here k is in the reciprocal axes of the conventional cell."], "on_the_method": {"known_error": "On compounds with a large volume per atom in our tests, it missed measured formation enthalpies by 0.06 eV per atom and volumes by 1.7% on average. Its competing phases and elements may have used any of our builds. Put on one zero, their energies agreed within 0.13 meV per atom in nine of ten, but about one magnetic run in fifty ended in another state."}}, "run_times": {"relaxation_and_ground_state": ["The learned potential PET-MAD, first guess at the structure, which DFT may not use (10 atoms): 13 s on 4 vCPUs (AMD EPYC).", "r²SCAN+rVV10 single point, 3 runs (10 atoms): from 14 s (24 k-points) to 19 s (120 k-points) on 4 vCPUs (Intel Xeon), summing to 49 s.", "r²SCAN+rVV10 relaxation (10 atoms, 32 k-points, 6 steps): 10 s on 16 vCPUs (Intel Xeon).", "r²SCAN+rVV10 single point with band energies (10 atoms, 32 k-points, bands at 77 k-points): 10 s on 16 vCPUs (Intel Xeon).", "r²SCAN+rVV10 single point with band energies (10 atoms, 32 k-points, bands at 10 k-points): 20 s on 4 vCPUs (Intel Xeon).", "r²SCAN+rVV10+SOC single point with band energies, 2 runs (10 atoms, 24 k-points): 9 s (bands at 11 k-points) and 14 s (with a search for the band edges over many further k-points) on 16 vCPUs (Intel Xeon).", "Together these used 17 vCPU-minutes."]}}